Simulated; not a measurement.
{"formula": "Ni5Pt7", "space_group": "Cmmm", "property": "band gap", "method": {"name": "HSE06, without phonons or spin–orbit coupling", "program": "dft", "known_error": "In our tests HSE06 closed several narrow gaps, of up to 0.3 eV, and an optical one of 0.75 eV. A zero can also be false where the real crystal has a lower symmetry."}, "notes": ["The remaining notes are on the crystal's structure and ground state.", "r²SCAN can give a metal moments that are too large, or that the real one lacks, and can choose the wrong order."], "structure": {"cell": {"a": 5.395, "b": 16.004, "c": 3.782}, "sites": [["Ni", "2a", 0, 0, 0], ["Ni", "4f", 0.25, 0.25, 0.5], ["Ni", "4i", 0, 0.1652, 0], ["Pt", "2b", 0.5, 0, 0], ["Pt", "4i", 0, 0.3217, 0], ["Pt", "8q", 0.2428, 0.0877, 0.5]], "relaxed_in": "r²SCAN", "starting_structure": "a calculated one from the Alexandria database"}, "values": {"band_gap_eV": 0.0}, "ground_state": {"method": "r²SCAN", "program": "dft", "energy_above_hull_meV_per_atom": 48, "band_gap_eV": 0.0, "band_gap_with_spin_orbit_eV": 0.0, "magnetic_order": "ferromagnetic"}, "notes_on_the_results": {"notes": ["Neither spin has a gap at the Fermi level in HSE06."]}, "run_times": {"this_property": ["HSE06 single point with band energies (12 atoms, 105 k-points, bands at 16 k-points, spin-polarised): 2.6 min on 16 vCPUs (Intel Xeon).", "HSE06 single point (12 atoms, 105 k-points, spin-polarised): 2.5 min on 16 vCPUs (Intel Xeon).", "Together these used 81 vCPU-minutes."]}}